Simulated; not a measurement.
{"material": "ZnO with Ca on 8.33% of the cation sites, as a (0001) film at -3% biaxial strain", "series": ["ZnO with 4 X on cation sites, in a cell of 48 formula units, as a film at -3% strain: the element X changes", "ZnO with 4 Ca on cation sites, in a cell of 48 formula units, as a film: the strain changes", "ZnO with n Ca on cation sites, in a cell of 48 formula units, as a film at -3% strain: the number n changes"], "method": "Plane-wave PAW DFT in our DFT code, with static nuclei, in a neutral periodic cell of 48 formula units, Zn44Ca4O48. Structures were searched with the learned potential PET-MAD, which also proposed the steps, and relaxed on r²SCAN+rVV10's forces at the k-point (¼, ¼, ¼). Values in r²SCAN, PBEsol and LDA are each relaxed again in that functional, on its own lattice, and HSE06's are single points on the r²SCAN+rVV10 structures. Energies, gaps and charges are taken on four k-points that include Γ, after a search for lower electronic states, which also tries spin in the main method, and in the others if the gap is narrow. A gap is between the last filled and the first empty level there, a defect's included. The smooth cutoff is centred at 570 eV, or 510 eV in HSE06. The film is a bulk cell with no surfaces, whose plane is held at this strain from the same composition's stress-free wurtzite phase (positive is tensile). Its height is free. The cations are in one fixed quasi-random arrangement. Coordinations are Hoppe's effective ones, with their weighted bond lengths. The layered structure is the wurtzite's own cell, relaxed with each column's mean buckling held at zero, so it needn't be a minimum. Two cells' levels are lined up by the mean electrostatic potential at their O atoms. There is no vibrational, surface or interface energy.", "known_errors": ["The checks against measurements give mean differences, for r²SCAN+rVV10 unless another method is named. Our marks were set beforehand. A value's is in brackets, and changes between compositions or stresses have to be within 50% of their size, with 80% going the right way.", "The lattice constant a, against AlScN and GaScN films: 0.8% off on 13 values (mark 1%); the changes are 31% off; 9 of 9 go the right way. This met our marks.", "The ratio c/a, against AlScN, AlBN, GaScN and ZnMgO films: 0.9% off on 20 values (mark 1.5%); the changes are 33% off; 12 of 12 go the right way. This met our marks.", "The HSE06 gap, against AlScN, AlBN, AlYN and ZnMgO films: 12% off on 13 values (mark 10%); the changes are 39% off; 7 of 8 go the right way. This missed our marks.", "The dopant's share past which rock salt is lower than wurtzite, against where it first appears in films: 33% off on 4 values (mark 25%). This missed our marks. It's 49% against 35 to 40% in AlScN, 37% against 58% in ZnMgO, and 19% against 30% in AlCrN.", "Other dopants weren't checked, nor the effects of vacancies or strain.", "VASP's r²SCAN+rVV10 differs by 1% on 7 energies (of 339 meV per formula unit on average).", "In undoped crystals, on 33 energies (of 350 meV per formula unit on average), the differences from the RPA are 3% for r²SCAN+rVV10, 5% for r²SCAN, 9% for PBEsol, 6% for LDA and 4% for HSE06.", "A doped cell's stress-free phases are searched twice, the second time harder. So a lower form may remain.", "Another quasi-random arrangement of the dopants changed 36 energies between phases by 5% on average, and 27 meV per formula unit at most."], "energy_over_the_wurtzite_phase_meV_per_formula_unit": {"layered hexagonal (held flat)": {"r²SCAN+rVV10": 339.4, "r²SCAN": 326.8, "PBEsol": 311.1, "LDA": 341.1, "HSE06": 341.8, "methods_agree_on_the_sign": "yes"}}, "lowest_of_these": {"r²SCAN+rVV10": "wurtzite", "r²SCAN": "wurtzite", "PBEsol": "wurtzite", "LDA": "wurtzite", "HSE06": "wurtzite"}, "changes": {"from": "ZnO with Ca on 8.33% of the cation sites, as a (0001) film at 0% biaxial strain", "the layered hexagonal (held flat) phase's energy over the wurtzite phase's, in meV per formula unit": {"r²SCAN+rVV10": 120.3, "r²SCAN": 109.2, "PBEsol": 94.0, "LDA": 106.3, "HSE06": 89.4, "methods_agree_on_the_sign": "yes"}, "the wurtzite phase's gap, in eV": {"r²SCAN+rVV10": -0.04, "r²SCAN": -0.05, "PBEsol": -0.05, "LDA": -0.06, "HSE06": -0.05, "methods_agree_on_the_sign": "yes"}, "the wurtzite phase's last filled and first empty levels, in eV": {"HSE06": [0.12, 0.07]}}, "phases": {"wurtzite": {"search": "PET-MAD relaxed 17 starts, of which 17 kept this phase, and r²SCAN+rVV10 refined 1.", "r²SCAN+rVV10": {"a_A": 3.173, "c_A": 5.387, "c_over_a": 1.698, "mean_u": 0.3665, "least_and_most_buckling_of_a_column_A": [0.6, 0.76], "volume_per_cation_site_A3": 23.48, "by_element": {"Zn": {"coordination": 4.0, "bond_A": 1.954, "bader_charge_e": 1.28}, "Ca": {"coordination": 4.0, "bond_A": 2.177, "bader_charge_e": 1.52}, "O": {"coordination": 3.9, "bond_A": 1.962, "bader_charge_e": -1.3}}, "mean_stress_in_the_plane_GPa": -5.9}, "r²SCAN": {"a_A": 3.183, "c_A": 5.398}, "PBEsol": {"a_A": 3.174, "c_A": 5.401}, "LDA": {"a_A": 3.134, "c_A": 5.34}, "gap_eV": {"r²SCAN+rVV10": 1.41, "r²SCAN": 1.45, "PBEsol": 0.92, "LDA": 1.01, "HSE06": 2.74}}, "layered hexagonal (held flat)": {"r²SCAN+rVV10": {"a_A": 3.173, "c_A": 5.554, "c_over_a": 1.75, "mean_u": 0.5, "least_and_most_buckling_of_a_column_A": [0.0, 0.0], "volume_per_cation_site_A3": 24.21, "by_element": {"Zn": {"coordination": 3.4, "bond_A": 1.898, "bader_charge_e": 1.26}, "Ca": {"coordination": 4.7, "bond_A": 2.245, "bader_charge_e": 1.55}, "O": {"coordination": 3.2, "bond_A": 1.901, "bader_charge_e": -1.29}}, "mean_stress_in_the_plane_GPa": -11.0}, "r²SCAN": {"a_A": 3.183, "c_A": 5.642}, "PBEsol": {"a_A": 3.174, "c_A": 5.666}, "LDA": {"a_A": 3.134, "c_A": 5.531}, "gap_eV": {"r²SCAN+rVV10": 1.34, "r²SCAN": 1.39, "PBEsol": 0.93, "LDA": 0.99, "HSE06": 2.62}, "last_filled_and_first_empty_levels'_shifts_from_the_wurtzite_phase_eV": {"HSE06": [-0.02, -0.14]}}}, "r²SCAN+rVV10_structure_of_the_wurtzite_phase": {"cell_A": [[9.519, 0.0, 0.0], [0.0, 10.992, 0.0], [0.0, 0.0, 10.773]], "fractional_positions": {"Zn": "0.9983 0.0031 0.9990; 0.1646 0.2504 0.9975; 0.0018 0.1690 0.2510; 0.1603 0.4166 0.2459; 0.9948 0.9987 0.4986; 0.1598 0.2516 0.5006; 0.9999 0.1668 0.7480; 0.1642 0.4167 0.7551; 0.9973 0.5011 0.9991; 0.1638 0.7496 0.9991; 0.0012 0.6675 0.2486; 0.1625 0.9171 0.2435; 0.9934 0.4988 0.5007; 0.1590 0.7532 0.4971; 0.0023 0.6640 0.7487; 0.1603 0.9137 0.7557; 0.3315 0.0008 0.9994; 0.5009 0.2449 0.0074; 0.3283 0.1710 0.2473; 0.5052 0.4112 0.2436; 0.5061 0.2473 0.4926; 0.3300 0.1622 0.7527; 0.3284 0.5036 0.0128; 0.4983 0.7506 0.9925; 0.3299 0.6763 0.2474; 0.4992 0.9218 0.2409; 0.5030 0.7545 0.5083; 0.3279 0.6691 0.7527; 0.5023 0.9162 0.7561; 0.6686 0.0025 0.9985; 0.8324 0.2494 0.9987; 0.6712 0.1642 0.2504; 0.8367 0.4118 0.2502; 0.6742 0.9952 0.4973; 0.8332 0.2479 0.4996; 0.6676 0.1586 0.7454; 0.8398 0.4137 0.7509; 0.6711 0.5017 0.0038; 0.8356 0.7526 0.9944; 0.8392 0.9209 0.2467; 0.6748 0.4948 0.5059; 0.8380 0.7500 0.5068; 0.6707 0.6682 0.7479; 0.8362 0.9179 0.7499", "Ca": "0.3360 0.0000 0.4999; 0.5022 0.4075 0.7643; 0.3324 0.5023 0.4891; 0.6656 0.6735 0.2586", "O": "0.0010 0.0064 0.1796; 0.1639 0.2522 0.1785; 0.9981 0.1638 0.4330; 0.1454 0.4101 0.4250; 0.0008 0.0012 0.6811; 0.1673 0.2505 0.6839; 0.9990 0.1682 0.9297; 0.1666 0.4185 0.9377; 0.9967 0.5022 0.1805; 0.1631 0.7511 0.1797; 0.9974 0.6633 0.4315; 0.1501 0.9135 0.4235; 0.0015 0.4985 0.6823; 0.1641 0.7516 0.6800; 0.0000 0.6657 0.9300; 0.1639 0.9169 0.9372; 0.3295 0.0041 0.1834; 0.5022 0.2429 0.1872; 0.3297 0.1848 0.4268; 0.5212 0.4100 0.4262; 0.3302 0.9940 0.7034; 0.4980 0.2287 0.6730; 0.3333 0.1689 0.9348; 0.4971 0.4168 0.9663; 0.3332 0.5029 0.1980; 0.4858 0.7594 0.1711; 0.3343 0.6912 0.4281; 0.5195 0.9093 0.4211; 0.3233 0.5047 0.6919; 0.4984 0.7498 0.6903; 0.3300 0.6655 0.9349; 0.5009 0.9201 0.9367; 0.6706 0.0001 0.1798; 0.8350 0.2474 0.1807; 0.6716 0.1605 0.4319; 0.8343 0.4118 0.4316; 0.6677 0.9931 0.6799; 0.8317 0.2480 0.6824; 0.6654 0.1686 0.9285; 0.8331 0.4154 0.9323; 0.6726 0.4910 0.1826; 0.8482 0.7592 0.1742; 0.6683 0.6645 0.4614; 0.8357 0.9108 0.4289; 0.6807 0.5028 0.6856; 0.8385 0.7520 0.6878; 0.6676 0.6667 0.9327; 0.8336 0.9199 0.9307"}}, "run_times": ["one phase's search with PET-MAD, and its r²SCAN+rVV10 relaxations in our DFT code, 2 runs (96 atoms): 113 to 169 s each on 4 vCPUs (AMD EPYC).", "one phase's r²SCAN+rVV10 relaxations in our DFT code as a clamped film, with starts and steps from PET-MAD (96 atoms): 90 s on 8 vCPUs (AMD EPYC).", "one route's r²SCAN+rVV10 relaxations and elastic bands in our DFT code, with starts and steps from PET-MAD (96 atoms): 4,820 s on 8 vCPUs (AMD EPYC 9755).", "r²SCAN+rVV10 single points in our DFT code, with a search for lower electronic states and Bader charges (96 atoms): 525 s on 8 vCPUs (AMD EPYC 9755).", "the phases, bands and saddle relaxed again in r²SCAN, in our DFT code, with steps from PET-MAD (96 atoms): 1,633 s on 8 vCPUs (AMD EPYC 9755).", "r²SCAN single points in our DFT code, with a search for lower electronic states (96 atoms): 104 s on 8 vCPUs (AMD EPYC 9755).", "the phases, bands and saddle relaxed again in PBEsol, in our DFT code, with steps from PET-MAD (96 atoms): 2,965 s on 8 vCPUs (AMD EPYC 9755).", "PBEsol single points in our DFT code, with a search for lower electronic states (96 atoms): 95 s on 8 vCPUs (AMD EPYC 9755).", "the phases, bands and saddle relaxed again in LDA, in our DFT code, with steps from PET-MAD (96 atoms): 1,230 s on 8 vCPUs (AMD EPYC 9755).", "LDA single points in our DFT code, with a search for lower electronic states (96 atoms): 73 s on 8 vCPUs (AMD EPYC 9755).", "HSE06 single points in our DFT code, with a search for lower electronic states (96 atoms): 30 s on one H100."]}